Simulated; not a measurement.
{"formula": "Zr2MnGa", "space_group": "P4/mmm", "property": "electric field gradients and quadrupole couplings", "method": {"name": "r²SCAN", "program": "dft", "known_error": "In our tests on 74 crystals, none a known magnet or with a U, 83 quadrupole couplings lay typically 10% from the measured ones, but small ones can be far off, and in four salts with nearly degenerate d orbitals Fe's Mössbauer splittings were mostly 1.6 to 3 times too large."}, "notes": ["The gradients are for atoms at rest. Vzz is the tensor's principal value of largest size. A coupling is the size of eQVzz/h, for the isotope's tabulated quadrupole moment Q (Stone, IAEA, INDC(NDS)-0833, 2021).", "The gradients are those of the magnetic state, whose order, uneven filling of the orbitals or slight distortion can give a site a gradient or an asymmetry that the structure's symmetry forbids. Where it makes a site's atoms differ, the largest is given. An NQR line leaves out the hyperfine field of that order, which would split it.", "The remaining notes are on the crystal's structure and ground state.", "r²SCAN can give a metal moments that are too large, or that the real one lacks, and can choose the wrong order."], "caution": "Some of these results are doubtful; see the notes after them.", "values": {"sites": {"Zr": {"Vzz_1e21_V_per_m2": 1.28, "asymmetry": 0.0, "isotope": "91Zr", "quadrupole_coupling_size_MHz": 5.45, "highest_NQR_line_MHz": 1.64}, "Mn": {"Vzz_1e21_V_per_m2": -1.3, "asymmetry": 0.0, "isotope": "55Mn", "quadrupole_coupling_size_MHz": 10.3, "highest_NQR_line_MHz": 3.1}, "Ga": {"Vzz_1e21_V_per_m2": -7.06, "asymmetry": 0.0, "Vzz_axis": "along c", "isotope": "69Ga", "quadrupole_coupling_size_MHz": 29.2, "highest_NQR_line_MHz": 14.6}}}, "structure": {"cell": {"a": 3.11, "c": 7.83}, "sites": [["Zr", "2g", 0, 0, 0.2522], ["Mn", "1c", 0.5, 0.5, 0], ["Ga", "1d", 0.5, 0.5, 0.5]], "relaxed_in": "r²SCAN", "starting_structure": "a calculated one from the Alexandria database"}, "ground_state": {"method": "r²SCAN", "program": "dft", "energy_above_hull_meV_per_atom": 142, "magnetic_order": "antiferromagnetic"}, "notes_on_the_results": {"notes": ["By Löwdin's projections, Ga's p orbital along the axis of Vzz holds 0.96 electrons, and the two across it 0.75 each on average. These counts move charge from anions to cations, so they compare only between sites with like neighbours, and to about 0.03 electron. In our tests such counts followed large changes of a gradient, but not always those of about 10%.", "At Zr and Mn, a coarser mesh of k-points may change the gradient by up to a quarter, or by 0.04 × 10²¹ V/m² where it is small.", "The remaining notes are on the crystal's structure and ground state.", "The crystal's relaxation moved far from the starting structure."]}, "run_times": {"this_property": ["r²SCAN single point with electric field gradients, 2 runs (8 atoms, spin-polarised): 10 s (1,200 k-points) and 26 s (2,646 k-points) on 16 vCPUs (AMD EPYC).", "r²SCAN single point (8 atoms, 576 k-points, spin-polarised): 51 s on 4 vCPUs (Intel Xeon).", "Together these used 13 vCPU-minutes."]}}